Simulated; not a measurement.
{"material": "amorphous Al₀.₉Ga₀.₁O₁.₅ on Si", "family": "amorphous insulators on silicon, germanium and other cubic channels", "design": {"channel": "Si", "host": "Al", "guest": "Ga", "share": 0.1, "nitrogen": 0}, "what": "one cell of amorphous Al₀.₉Ga₀.₁O₁.₅", "formula": "Al45Ga5O75", "method": "Quenched from the melt with the learned potential PET-MAD, which also gave the vibrations, and relaxed with its cell in r²SCAN (our DFT code). The gap with vibrations is from one snapshot, so its difference from the gap at rest is noisy. A gap is at Γ. It passes over one filled level for every 20 anions, and up to as many empty ones that are spread over fewer than ten atoms. Our DFT code is version 0.2.0, and VASP is version 6.6.1, in our patched build r10. PET-MAD gives forces in two ways, as the gradient of its energy and by a quicker direct prediction, which needn't agree with it. This cell was quenched with the gradient, and the glasses in the method's own check against measurements with the direct forces. The optical permittivity is from r²SCAN in VASP.", "check_against_measurements": {"summary": "This method failed its check, against internal photoemission from one group on 12 channels and photoemission from seven groups on silicon. Between channels, a change in the insulator's conduction edge over the channel's valence edge was 0.68 eV off (root mean square), where 0.5 was allowed and predicting no change gives 0.70. A change of insulator was 0.69 eV off for electrons, against 0.64, and 0.87 for holes, against 0.92. Without silica, both were about twice as far off as predicting no change. Against internal photoemission, the conduction edges of insulators other than silica lay 0.5 eV too low on silicon, on average, and 0.5 eV too high on germanium. Barriers for holes were 0.7 eV too high on average, and Al₂O₃'s and HfO₂'s on silicon 0.9 to 2.3 eV too high. Nine of the alloy channels weren't compared, SiGe among them. The channel's gap, which the barrier for electrons subtracts, is unchecked, as are the density, the permittivity and the bonds.", "properties": {}}, "caveats": ["By our own rule, a cell is partly crystallised if its cations' strongest Bragg peak is over half a perfect crystal's. Glassy ones have 0.15 to 0.4 of it, and some lie between.", "The hybrid's gaps of these glasses can miss those of real films by about 2 eV either way. Silica's is 9.9 eV against a measured 8.9 (Afanas'ev and Stesmans, 2000)."], "quench_ps": 13.8, "partly_crystallised": false, "density_g_cm3": 3.043, "optical_permittivity_zz": 2.672, "gap_ev": {"r2scan": 3.772, "hse06": 4.878, "dielectric_dependent_pbe0": 6.87, "dielectric_dependent_pbe0_with_vibrations": 6.43}, "cations": {"Al": {"anions_around": 4.356, "median_bond_angstrom": 1.798}, "Ga": {"anions_around": 4.0, "median_bond_angstrom": 1.86}}, "largest_force_left_ev_angstrom": 0.023, "structure_from_learned_potential": {"lattice_angstrom": [[11.439, 0.0, 0.0], [0.0, 11.439, 0.0], [0.0, 0.0, 11.439]], "sites_fractional": [["Ga", 0.093, 0.3178, 0.0651], ["O", 0.313, 0.387, 0.319], ["O", 0.1855, 0.3555, 0.9329], ["O", 0.1515, 0.1775, 0.1102], ["O", 0.2213, 0.7816, 0.4012], ["O", 0.3377, 0.9866, 0.5257], ["O", 0.7918, 0.8401, 0.6138], ["Al", 0.2699, 0.7302, 0.7396], ["O", 0.4096, 0.4442, 0.8901], ["O", 0.7109, 0.4303, 0.5795], ["O", 0.3085, 0.1172, 0.2815], ["O", 0.2734, 0.5601, 0.0379], ["O", 0.0946, 0.4512, 0.6164], ["O", 0.5559, 0.6707, 0.2701], ["Al", 0.6423, 0.144, 0.4474], ["O", 0.6243, 0.7849, 0.7991], ["Al", 0.459, 0.2653, 0.0803], ["Al", 0.8382, 0.0718, 0.8882], ["Ga", 0.4925, 0.4858, 0.0246], ["Al", 0.9633, 0.5086, 0.5768], ["O", 0.0168, 0.5497, 0.9497], ["Al", 0.8491, 0.6919, 0.3077], ["Al", 0.2851, 0.2454, 0.3631], ["Al", 0.4341, 0.0544, 0.0007], ["Al", 0.7637, 0.4063, 0.4338], ["Ga", 0.2689, 0.719, 0.041], ["Al", 0.9265, 0.6126, 0.8468], ["O", 0.9339, 0.3483, 0.0619], ["O", 0.3472, 0.2334, 0.505], ["Al", 0.6459, 0.6479, 0.873], ["Al", 0.9707, 0.5032, 0.0888], ["Al", 0.8262, 0.1214, 0.3274], ["O", 0.8052, 0.9239, 0.94], ["O", 0.9111, 0.2293, 0.2483], ["Al", 0.362, 0.9384, 0.6672], ["Ga", 0.9889, 0.2737, 0.3881], ["Al", 0.4403, 0.106, 0.5356], ["O", 0.1724, 0.763, 0.1612], ["O", 0.3172, 0.2924, 0.741], ["O", 0.7093, 0.0468, 0.7846], ["Al", 0.2348, 0.9161, 0.8984], ["O", 0.8727, 0.6033, 0.1619], ["Al", 0.2009, 0.5523, 0.6247], ["O", 0.7931, 0.6467, 0.9237], ["Al", 0.8663, 0.1951, 0.0979], ["O", 0.8452, 0.826, 0.2031], ["Al", 0.0944, 0.0558, 0.0247], ["O", 0.729, 0.2565, 0.3888], ["O", 0.3028, 0.9831, 0.0121], ["O", 0.0005, 0.7423, 0.3232], ["Al", 0.8206, 0.7229, 0.0664], ["Al", 0.3416, 0.3519, 0.5991], ["O", 0.0715, 0.9818, 0.1674], ["Al", 0.2686, 0.4809, 0.186], ["Al", 0.0236, 0.8262, 0.1758], ["O", 0.7558, 0.1753, 0.9826], ["O", 0.5768, 0.9063, 0.5626], ["O", 0.1359, 0.005, 0.3831], ["O", 0.1132, 0.4503, 0.1617], ["Al", 0.0406, 0.029, 0.501], ["O", 0.9614, 0.78, 0.0299], ["O", 0.6777, 0.7965, 0.0719], ["Al", 0.7255, 0.9243, 0.1666], ["Al", 0.2654, 0.9294, 0.4069], ["O", 0.3134, 0.5984, 0.2848], ["O", 0.1057, 0.1109, 0.6091], ["O", 0.8863, 0.5352, 0.7127], ["O", 0.5073, 0.1003, 0.3896], ["Al", 0.3801, 0.5067, 0.3924], ["Al", 0.5856, 0.1164, 0.7298], ["O", 0.7875, 0.0662, 0.1859], ["O", 0.3959, 0.7591, 0.1271], ["O", 0.7358, 0.0243, 0.4175], ["O", 0.0227, 0.8783, 0.5436], ["O", 0.5582, 0.6209, 0.9959], ["Al", 0.9278, 0.7856, 0.6315], ["O", 0.5727, 0.246, 0.815], ["O", 0.2673, 0.7663, 0.8909], ["Al", 0.6802, 0.2892, 0.9212], ["O", 0.2557, 0.5714, 0.7703], ["Al", 0.4606, 0.3452, 0.7887], ["O", 0.5857, 0.3452, 0.0311], ["O", 0.9624, 0.7544, 0.7834], ["Al", 0.6637, 0.9185, 0.8714], ["O", 0.2284, 0.9263, 0.744], ["O", 0.0914, 0.9239, 0.9398], ["O", 0.3947, 0.3985, 0.124], ["Al", 0.9529, 0.8671, 0.8969], ["O", 0.9194, 0.3991, 0.4649], ["Al", 0.7548, 0.457, 0.7274], ["O", 0.5841, 0.1685, 0.5838], ["O", 0.163, 0.1195, 0.8739], ["Al", 0.1512, 0.0941, 0.2517], ["O", 0.5273, 0.5031, 0.4365], ["O", 0.6292, 0.545, 0.7562], ["Al", 0.4566, 0.0256, 0.2606], ["O", 0.4784, 0.404, 0.6493], ["O", 0.1333, 0.2334, 0.3438], ["O", 0.5749, 0.9233, 0.2124], ["O", 0.9543, 0.1142, 0.9958], ["O", 0.3628, 0.9024, 0.294], ["O", 0.4071, 0.7916, 0.6895], ["O", 0.9362, 0.1251, 0.4404], ["O", 0.3057, 0.4874, 0.5313], ["Al", 0.6288, 0.6397, 0.398], ["Al", 0.0807, 0.7523, 0.4614], ["O", 0.5383, 0.9811, 0.9257], ["Al", 0.3003, 0.7572, 0.2612], ["Al", 0.2591, 0.2345, 0.8723], ["O", 0.7763, 0.3681, 0.842], ["Al", 0.7142, 0.8859, 0.4918], ["O", 0.4826, 0.1237, 0.1345], ["O", 0.9459, 0.9993, 0.7909], ["O", 0.9712, 0.6592, 0.5367], ["Al", 0.5642, 0.7838, 0.6517], ["O", 0.7346, 0.7651, 0.3941], ["O", 0.1839, 0.7034, 0.6115], ["Ga", 0.0911, 0.0486, 0.7477], ["Al", 0.574, 0.5117, 0.5933], ["Al", 0.2579, 0.49, 0.9018], ["O", 0.7601, 0.5496, 0.3721], ["O", 0.5891, 0.6634, 0.559], ["Al", 0.5464, 0.769, 0.1573], ["O", 0.3871, 0.2029, 0.9541], ["O", 0.441, 0.0637, 0.7014]]}, "structure_after_r2scan": {"lattice_angstrom": [[11.845, -0.095, -0.004], [-0.095, 11.25, -0.109], [-0.004, -0.109, 11.315]], "sites_fractional": [["Ga", 0.1083, 0.3188, 0.0611], ["O", 0.3105, 0.3868, 0.3175], ["O", 0.2029, 0.3552, 0.9342], ["O", 0.1532, 0.1767, 0.1116], ["O", 0.1985, 0.7827, 0.3926], ["O", 0.3373, 0.983, 0.5257], ["O", 0.7981, 0.8395, 0.6151], ["Al", 0.2843, 0.7144, 0.7403], ["O", 0.4339, 0.4515, 0.897], ["O", 0.708, 0.433, 0.5744], ["O", 0.3064, 0.1196, 0.2833], ["O", 0.2836, 0.5577, 0.0374], ["O", 0.0891, 0.4546, 0.6064], ["O", 0.5592, 0.6598, 0.2537], ["Al", 0.6398, 0.1396, 0.4589], ["O", 0.6199, 0.7866, 0.8018], ["Al", 0.4662, 0.2627, 0.0876], ["Al", 0.8382, 0.067, 0.8845], ["Ga", 0.5111, 0.4884, 0.0405], ["Al", 0.9632, 0.5126, 0.5694], ["O", 0.007, 0.5565, 0.9496], ["Al", 0.8257, 0.6876, 0.2986], ["Al", 0.28, 0.2472, 0.369], ["Al", 0.4381, 0.0511, 0.9926], ["Al", 0.7621, 0.4049, 0.4288], ["Ga", 0.2759, 0.7186, 0.0363], ["Al", 0.9234, 0.6099, 0.8404], ["O", 0.9541, 0.3421, 0.0583], ["O", 0.348, 0.2329, 0.5079], ["Al", 0.649, 0.6528, 0.8741], ["Al", 0.9846, 0.4982, 0.0887], ["Al", 0.8177, 0.1198, 0.3301], ["O", 0.8102, 0.9173, 0.9359], ["O", 0.8988, 0.2338, 0.2479], ["Al", 0.3525, 0.9427, 0.6712], ["Ga", 0.9869, 0.2759, 0.3817], ["Al", 0.4409, 0.1067, 0.5411], ["O", 0.1773, 0.7547, 0.1575], ["O", 0.329, 0.2966, 0.7495], ["O", 0.7147, 0.0475, 0.7902], ["Al", 0.2293, 0.9137, 0.8944], ["O", 0.8861, 0.5885, 0.164], ["Al", 0.2004, 0.5476, 0.6216], ["O", 0.7938, 0.6492, 0.922], ["Al", 0.8752, 0.1988, 0.095], ["O", 0.7709, 0.7782, 0.1776], ["Al", 0.0905, 0.0573, 0.0242], ["O", 0.7242, 0.252, 0.392], ["O", 0.3163, 0.9694, 0.0008], ["O", 0.9741, 0.7673, 0.3043], ["Al", 0.8403, 0.7006, 0.0645], ["Al", 0.3507, 0.3525, 0.6055], ["O", 0.082, 0.9811, 0.1679], ["Al", 0.2773, 0.4811, 0.1852], ["Al", 0.0448, 0.8263, 0.17], ["O", 0.7655, 0.1794, 0.9858], ["O", 0.5827, 0.9106, 0.5733], ["O", 0.1357, 0.0109, 0.3874], ["O", 0.1244, 0.4546, 0.1592], ["Al", 0.0377, 0.0389, 0.501], ["O", 0.9602, 0.7897, 0.0437], ["O", 0.6245, 0.8585, 0.0351], ["Al", 0.7024, 0.9216, 0.1629], ["Al", 0.2565, 0.9291, 0.4108], ["O", 0.3176, 0.6008, 0.2904], ["O", 0.098, 0.1237, 0.6126], ["O", 0.884, 0.5333, 0.7048], ["O", 0.5074, 0.0997, 0.3949], ["Al", 0.38, 0.5052, 0.3951], ["Al", 0.5782, 0.1004, 0.749], ["O", 0.7866, 0.0494, 0.1914], ["O", 0.3942, 0.7591, 0.1284], ["O", 0.7349, 0.0246, 0.428], ["O", 0.0191, 0.8857, 0.5409], ["O", 0.5727, 0.6305, 0.0086], ["Al", 0.9301, 0.7921, 0.6326], ["O", 0.5771, 0.2463, 0.8225], ["O", 0.2593, 0.7611, 0.8856], ["Al", 0.6845, 0.2891, 0.9259], ["O", 0.2717, 0.5548, 0.7661], ["Al", 0.4734, 0.3461, 0.7921], ["O", 0.5934, 0.3428, 0.0424], ["O", 0.9617, 0.7536, 0.7842], ["Al", 0.6598, 0.918, 0.8908], ["O", 0.2216, 0.9378, 0.7424], ["O", 0.0927, 0.9197, 0.9426], ["O", 0.4061, 0.4012, 0.1296], ["Al", 0.9527, 0.8697, 0.8996], ["O", 0.9138, 0.4033, 0.457], ["Al", 0.753, 0.4572, 0.724], ["O", 0.5819, 0.1624, 0.5967], ["O", 0.1634, 0.1211, 0.8806], ["Al", 0.1562, 0.0964, 0.2533], ["O", 0.5233, 0.5023, 0.4338], ["O", 0.6341, 0.5474, 0.7558], ["Al", 0.457, 0.0185, 0.2667], ["O", 0.484, 0.4052, 0.651], ["O", 0.1307, 0.2382, 0.345], ["O", 0.5679, 0.9122, 0.234], ["O", 0.9537, 0.1054, 0.9989], ["O", 0.3548, 0.9005, 0.3006], ["O", 0.4066, 0.7979, 0.6968], ["O", 0.935, 0.1261, 0.4345], ["O", 0.3074, 0.4822, 0.5338], ["Al", 0.6202, 0.6381, 0.3906], ["Al", 0.0568, 0.7666, 0.4388], ["O", 0.5357, 0.0112, 0.8867], ["Al", 0.2981, 0.756, 0.2615], ["Al", 0.2692, 0.2283, 0.8747], ["O", 0.7727, 0.3778, 0.847], ["Al", 0.7138, 0.8849, 0.5009], ["O", 0.4847, 0.1136, 0.1346], ["O", 0.9518, 0.9989, 0.7912], ["O", 0.973, 0.6652, 0.5274], ["Al", 0.5573, 0.7877, 0.6573], ["O", 0.7273, 0.7627, 0.3986], ["O", 0.1947, 0.7003, 0.6208], ["Ga", 0.0925, 0.0513, 0.7482], ["Al", 0.5757, 0.513, 0.5915], ["Al", 0.2863, 0.4824, 0.9011], ["O", 0.7497, 0.5466, 0.3617], ["O", 0.5806, 0.6667, 0.559], ["Al", 0.5428, 0.764, 0.1425], ["O", 0.39, 0.2024, 0.9608], ["O", 0.4295, 0.0717, 0.7018]]}, "run_times": ["r²SCAN and HSE06 on the channel's crystal in our DFT code (8 atoms): 26 s on 16 vCPUs (Intel Xeon).", "melt and quench of the insulator on the channel with PET-MAD, 10 runs (239 atoms): 1,036 to 1,414 s each on 16 vCPUs (AMD EPYC).", "r²SCAN relaxation of the stack in our DFT code, 10 runs (239 atoms): 105 to 224 s each on 16 vCPUs (Intel Xeon).", "melt, quench and vibrations of the glass with PET-MAD, on its energy's gradient, 6 runs (125 atoms): 6,760 to 6,919 s each on 4 vCPUs (AMD EPYC).", "r²SCAN relaxation of the glass in our DFT code, 6 runs (125 atoms): 109 to 301 s each on 16 vCPUs (AMD EPYC).", "levels of the glass in our DFT code, once with HSE06 and twice with dielectric-dependent PBE0, 6 runs (125 atoms): 171 to 451 s each on 16 vCPUs (AMD EPYC, Intel Xeon)."]}